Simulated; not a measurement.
{"title": "HCOOH adding across the Si–N back bond (to *NH) of (*N)₂(*NH)Si(OH), on β-Si₃N₄(0001) with 6.0 NH₂ and 6.0 NH per nm²", "sort": "addition across a back bond", "process": "chemical etching, by neutral molecules or atoms in a vacuum, with no ions, light or solvent", "equation": "(*N)₂(*NH)Si(OH) + HCOOH(g) → (*N)₂Si(OCHO)(OH)···*NH₂", "notation": "A star marks an atom that is bound to the rest of the solid, a dot a dangling bond, and (g) one molecule or atom in the gas.", "surface": "β-Si₃N₄(0001) with 6.0 NH₂ and 6.0 NH per nm². On the reacting Si atom, OH took the place of NH₂.", "molecules": ["HCOOH, formic acid"], "series": [{"series": "A molecule breaks one of a surface atom's bonds (the proton's relay: none; the surface: β-Si₃N₄(0001) with 6.0 NH₂ and 6.0 NH per nm²; the site: 1; the bond: to *NH (a back bond); the atom's end groups: (OH); the atom's bonds to the solid: 3)", "what_changes": "the etchant", "here": "HCOOH"}, {"series": "A molecule breaks one of a surface atom's bonds (the etchant: HCOOH; the proton's relay: none; the surface: β-Si₃N₄(0001) with 6.0 NH₂ and 6.0 NH per nm²; the site: 1; the atom's end groups: (OH); the atom's bonds to the solid: 3; the kind of bond: one to the solid)", "what_changes": "the bond", "here": "to *NH (a back bond)"}, {"series": "A molecule breaks one of a surface atom's bonds (the etchant: HCOOH; the proton's relay: none; the surface: β-Si₃N₄(0001) with 6.0 NH₂ and 6.0 NH per nm²; the site: 1; the bond: to *NH (a back bond); the atom's bonds to the solid: 3)", "what_changes": "the atom's end groups", "here": "(OH)"}, {"series": "A molecule breaks one of a surface atom's bonds (the etchant: HCOOH; the proton's relay: none; the atom's end groups: (OH); the atom's bonds to the solid: 3; the kind of bond: one to the solid)", "what_changes": "the surface and its site, and where an atom has unlike bonds the one that breaks", "here": "β-Si₃N₄(0001) with 6.0 NH₂ and 6.0 NH per nm²; site 1; (*N)₂(*NH)Si(OH); bond to *NH (a back bond)"}, {"series": "A molecule breaks one of a surface atom's bonds (the etchant: HCOOH; the proton's relay: none; the surface: β-Si₃N₄(0001) with 6.0 NH₂ and 6.0 NH per nm²; the site: 1; the atom's end groups at first: (OH); the kind of bond: one to the solid; the earlier steps' gas: H₂O)", "what_changes": "the number of earlier steps on that atom, and where an atom has unlike bonds the one that breaks", "here": "0, (*N)₂(*NH)Si(OH), bond to *NH (a back bond)"}], "method": {"slab": "The slab was cut from the bulk crystal, with five atomic planes. Its lowest layers are held at the bulk's places, and their cut bonds are capped with H. Its top was annealed with the learned potential PET-MAD-S 1.6, and r²SCAN+rVV10 then chose among several forms. For this record DFT relaxed all but the 60 held atoms of the slab's 158 (Si₄₅N₆₈H₄₄O), in a periodic cell of 13.16 by 13.16 Å at 120° (1.50 nm²) that is 25 Å high.", "dft": "Plane-wave PAW DFT, with a cutoff of 540 eV (around which the plane waves fade out), the Γ point alone, Gaussian smearing of 0.01 eV and a dipole correction. Each gas is one molecule in a box, at the same cutoff. Structures were converged on r²SCAN+rVV10's own forces, to 0.03 eV/Å unless a doubt says otherwise, by our optimiser, in which a learned potential only chooses the next point. Each energy is then a single point with a search for lower electronic states, magnetic ones included. The values in HSE06-D3(BJ), rev-vdW-DF2, RPBE and ωB97M-V are such single points on r²SCAN+rVV10's structures, and not those methods' own minima or saddles. RPBE has no dispersion term, so can put a state that dispersion binds, as it does a large adsorbed molecule, far too high.", "search": "Paths were searched with the potential PET-MAD (PET-MAD-S 1.6, learned from r²SCAN without spin), with D3(BJ) added. From 1 choice of reacting atoms it relaxed 151 poses with the bonds half made, tried to climb from 4 of them to saddles, and drove the bonds from 42 other starts, and found 36 paths, repeats included. 5 of the lowest paths were then tried in DFT. The record gives one that runs downhill from the gas if there is one, and otherwise the lowest, preferring those without side reactions. Each saddle has a negative curvature in DFT, and was followed down on both sides. A lower path, or another reaction altogether, may exist. Any barrier between the gas and the path's start wasn't searched for in DFT. Beside those counts, a second search from 21 new starts, with another learned potential, offered DFT no further path. The lowest product was also sought by a second search, from new starts.", "clusters": "A value “on a cluster” is the slab's in ωB97M-V, plus the named method's less ωB97M-V's on CH11N3O3Si2, which is cut from each structure around the reacting atoms, with H on its 7 cut bonds. A gas is its own cluster. Those runs are the DFT code's, all-electron and scalar-relativistic, with the functionals in x2c-TZVPPall with added diffuse functions, and with no counterpoise correction. CCSD(T) is on restricted Hartree–Fock orbitals, with a frozen core and frozen natural orbitals, in x2c-TZVPPall, and MP2 adds the step to x2c-QZVPPall with diffuse functions, without extrapolating. Whatever the cluster leaves out, such as most of a molecule's binding by dispersion, stays the hybrid's.", "zero_point_terms": "They are harmonic, from the vibrations of 13 atoms at and around the reacting bonds, with all the others held.", "warnings": "The optimiser's points go through the program's interface for dynamics, which can warn of a trajectory's energy whenever the search jumps to an unrelated structure. A real change of electronic state at a given structure shows against its single point, and is then listed as a doubt."}, "known_errors": ["Where 17 saddles from the same search were set against experiments, mostly for small molecules on silicon and metals, r²SCAN+rVV10's energy from the gas was off by 0.38 eV on average (70% of their mean size), and too low in 16. Against seven measured activation energies of eliminations from silanes, halodisilanes and germanes in the gas, r²SCAN+rVV10 with zero-point terms was off by 0.18 eV on average (8%), and missed our mark on the changes between like reactions (0.28 eV off, or about 100% of their mean size). On those molecules ωB97M-V (7%) and CCSD(T) (5%) met our marks. The highest step of one atom's removal didn't predict the measured activation energies of eight whole etches of Si and SiO₂, and missed our mark. Three of those, all by halogens or their atoms, had a stage for which no path to a stable product was found, and the other five were off by 0.8 eV on average (about 80%).", "In a random 44 steps with a whole barrier, a harder search from another seed moved that by a mean 0.04 eV (3%), and lowered no highest saddle by over 0.05 eV, but in two it found only a barrier 0.3 or 0.5 eV (5 or 48%) higher. Of eight with a partial or stray path, it lowered one by 1.05 eV (75% of those barriers' mean). Of 11 with no barrier, it gave a saddle in one. ", "Energies are electronic ones, extrapolated to no smearing, with no zero-point, thermal or entropy terms and no spin–orbit coupling. They hold for this slab and coverage, and the slab's size wasn't varied for this case."], "doubts": ["The crystal's own narrow channels run straight through the slab, to its held back.", "Some of these results are doubtful; see the notes after them."], "reacting_bonds": {"mechanism_searched": "The reacting Si atom gains OCHO, and its N gains H. The learned potential found no product in which those two stay apart, so they may keep a dative bond (···).", "site_and_mechanism": "directly", "bonds_to_form": ["Si85–O161", "N99–H162"], "bonds_to_break": ["O159–H162"], "bonds_free_to_break_or_stay": ["Si85–N99"]}, "outcome": "No stable product was found. The atoms had to be dragged into the product's bonding, and fell out of it when they were let go. Any saddle among the states only leads to an intermediate on the way.", "values": [{"quantity": "barrier", "definition": "The step has no stable product, and so no barrier.", "eV": null}, {"quantity": "adsorption energy", "definition": "The energy of the path's start less that of the reactants apart. It's negative where the gas binds, before it reacts. Only places near the reacting sites were searched.", "eV": {"r²SCAN+rVV10": -0.77, "CCSD(T) on a cluster": -0.71, "HSE06-D3(BJ)": -0.78, "rev-vdW-DF2": -0.74, "RPBE": -0.39, "ωB97M-V": -0.72}, "agreement": "The slab's 4 methods with dispersion agree on the sign, and span 0.06 eV, or 8% of r²SCAN+rVV10's value. RPBE, without dispersion, has the same sign as r²SCAN+rVV10.", "zero_point_term_to_add_eV": {"r²SCAN+rVV10": 0.03}}], "notes": ["No rate is given, since the barrier or the vibrations that were calculated don't support one."], "states": {"about": "All of these are r²SCAN+rVV10's, unless a key names another method. An atom's number is its place in the cell, and a bonded neighbour is any atom within about 1.3 times the sum of the covalent radii, which at a saddle can be a mere contact. Energies count from the surface before the step, with any arriving gas far away. An imaginary wavenumber is from DFT's curvature along a direction that the optimiser's model gave, so its size is a lower limit. Stiff vibrations are the harmonic ones above 1300 cm⁻¹, of the atoms around the reacting bonds alone. A slab's gap and edges are those of the whole thin slab at its k-points, surface states and underside included, so they aren't the material's own. Where a molecule has no bound empty level, its LUMO is a state of its box. The dipole is the whole cell's, and is positive where its positive end is on top.", "in_order": [{"state": "the surface before the step", "is": "a minimum", "lengths_Å": {"Si85–N99": 1.71}, "stiff_vibrations_per_cm": [3420, 3470], "bonded_neighbours_Å": {"Si85": "O157 1.64, N99 1.71, N94 1.72, N79 1.74", "N99": "H132 1.02, Si85 1.71, Si72 1.71"}, "bader_charges_e": {"Si85": 3.25, "N99": -2.03}, "gap_eV": {"r²SCAN+rVV10": 3.93, "HSE06-D3(BJ)": 4.42}, "band_edges_from_the_vacuum_eV": {"r²SCAN+rVV10": {"highest_filled": -4.49, "lowest_empty": -0.56}, "HSE06-D3(BJ)": {"highest_filled": -5.08, "lowest_empty": -0.67}}, "dipole_e_Å": 0.56, "angles_deg": {"Si85–N99–Si72": 128}}, {"state": "the arriving gas", "is": "a molecule of CH₂O₂", "lengths_Å": {"O159–H162": 0.97}, "stiff_vibrations_per_cm": [1303, 1403, 1809, 3030, 3708], "bonded_neighbours_Å": {"O159": "H162 0.97, C160 1.34", "O161": "C160 1.20", "H162": "O159 0.97"}, "bader_charges_e": {"O159": -1.15, "O161": -1.21, "H162": 0.59}, "homo_lumo_gap_eV": {"r²SCAN+rVV10": 6.06, "HSE06-D3(BJ)": 7.47}}, {"state": "the path's start", "is": "a minimum", "energy_eV": -0.77, "lengths_Å": {"Si85–O161": 4.05, "N99–H162": 3.49, "O159–H162": 1.01, "Si85–N99": 1.7}, "stiff_vibrations_per_cm": [1403, 1463, 1743, 2878, 2994, 3130, 3388], "bonded_neighbours_Å": {"Si85": "O157 1.66, N99 1.70, N94 1.71, N79 1.73", "N99": "H132 1.02, Si85 1.70, Si72 1.71", "O159": "H162 1.01, C160 1.31", "O161": "C160 1.21", "H162": "O159 1.01"}, "bader_charges_e": {"Si85": 3.25, "N99": -2.03, "O159": -1.23, "O161": -1.25, "H162": 0.66, "sum over the atoms from the gas": -0.05}, "gap_eV": {"r²SCAN+rVV10": 4.0, "HSE06-D3(BJ)": 4.54}, "dipole_e_Å": 0.42}, {"state": "the saddle", "is": "a saddle", "energy_eV": 0.28, "lengths_Å": {"Si85–O161": 3.69, "N99–H162": 1.25, "O159–H162": 1.32, "Si85–N99": 1.8}, "angles_deg": {"N99–Si85–O161": 56, "O159–H162–N99": 165, "Si85–N99–H162": 95}, "imaginary_wavenumber_per_cm": 924, "stiff_vibrations_per_cm": [1323, 1397, 1542, 1598, 1717, 2906, 3240, 3618], "bonded_neighbours_Å": {"Si85": "O157 1.63, N94 1.69, N79 1.71, N99 1.80", "N99": "H132 1.03, H162 1.25, Si85 1.80, Si72 1.82", "O159": "C160 1.29", "O161": "C160 1.23", "H162": "N99 1.25"}, "bader_charges_e": {"Si85": 3.24, "N99": -1.89, "O159": -1.25, "O161": -1.26, "H162": 0.55, "sum over the atoms from the gas": -0.22}, "gap_eV": {"r²SCAN+rVV10": 4.2, "HSE06-D3(BJ)": 4.72}, "dipole_e_Å": 0.17}, {"state": "intermediate 1", "is": "a minimum", "energy_eV": -0.09, "lengths_Å": {"Si85–O161": 3.58, "N99–H162": 1.02, "O159–H162": 2.97, "Si85–N99": 1.84}}, {"state": "the path's end", "is": "no minimum, but the point to which the atoms were dragged", "energy_eV": 0.64, "lengths_Å": {"Si85–O161": 2.27, "N99–H162": 1.02, "O159–H162": 3.41, "Si85–N99": 1.87}}]}, "structures": {"about": "Positions in Å of the reacting groups and the atoms that hold them, with the vacuum along +z. The minima and saddles are r²SCAN+rVV10's. The slab is periodic in its plane, so two bonded atoms may be printed a cell apart.", "the path's start": "Si72 -1.17 2.41 11.56; N79 1.95 1.37 11.54; Si85 1.53 2.23 12.98; N94 2.19 3.79 13.16; N99 -0.16 2.42 12.94; H132 -0.48 3.11 13.62; O157 2.00 1.31 14.28; O159 1.43 1.71 16.78; C160 1.68 2.91 17.25; O161 2.13 3.85 16.64; H162 1.68 1.64 15.80; H163 1.42 2.97 18.32", "the saddle": "Si72 -1.16 2.37 11.58; N79 1.98 1.37 11.52; Si85 1.68 2.22 12.98; N94 2.20 3.82 13.12; N99 -0.12 2.23 13.06; H132 -0.39 3.00 13.69; O157 2.31 1.43 14.25; O159 -0.01 0.40 14.84; C160 0.07 1.04 15.95; O161 -0.25 2.21 16.12; H162 -0.19 1.27 13.85; H163 0.45 0.43 16.79"}, "notes_on_the_results": {"doubts": ["Another proposed path, which might be lower, came to nothing in DFT. It reacted in another way first."]}, "run_times": ["relaxations with the learned potential PET-MAD and D3(BJ) (158 atoms): 83 s on 8 vCPUs (Intel Xeon).", "r²SCAN+rVV10 relaxation, with the learned potential PET-MAD choosing the steps, 7 runs (158 to 163 atoms): 50 to 230 s each on 16 vCPUs (AMD EPYC, AMD EPYC 9755, Intel Xeon).", "r²SCAN+rVV10 single point, with a search for lower electronic states, 11 runs (158 to 163 atoms): 64 to 169 s each on 16 vCPUs (AMD EPYC, AMD EPYC 9R45, Intel Xeon, Intel Xeon 6975P-C).", "search for the lowest product with the learned potential PET-MAD and D3(BJ), 2 runs (163 atoms): 435 to 628 s each on 16 vCPUs (AMD EPYC, Intel Xeon).", "search for the step's paths with the learned potential PET-MAD and D3(BJ) (163 atoms): 10,000 s on 16 vCPUs (Intel Xeon).", "starts for a second search with the learned potential PET-MAD and D3(BJ) (163 atoms): 340 s on 8 vCPUs (AMD EPYC).", "searches for saddles and their ends with a learned potential, and not DFT (163 atoms): 74 s on one shared H100.", "r²SCAN+rVV10 relaxation of a molecule in the DFT code, with the learned potential PET-MAD choosing the steps (5 atoms): 41 s on 8 vCPUs (AMD EPYC 9755).", "r²SCAN+rVV10 single point of a molecule in the DFT code, with a search for lower electronic states (5 atoms): 20 s on 8 vCPUs (AMD EPYC).", "r²SCAN+rVV10 search for saddles and their ends in the DFT code, with the learned potential PET-MAD choosing the steps (163 atoms): 2,870 s on 16 vCPUs (AMD EPYC).", "first guesses at the step's saddles with the learned potential PET-MAD and D3(BJ) (163 atoms): 633 s on 16 vCPUs (AMD EPYC).", "relaxations with a learned potential, and not DFT (163 atoms): 111 s on one shared H100.", "rev-vdW-DF2 single point of a molecule in the DFT code, with a search for lower electronic states (5 atoms): 33 s on 8 vCPUs (Intel Xeon).", "RPBE single point of a molecule in the DFT code, with a search for lower electronic states (5 atoms): 18 s on 8 vCPUs (Intel Xeon).", "HSE06-D3(BJ) single point of a molecule in the DFT code, with a search for lower electronic states (5 atoms): 36 s on 8 vCPUs (Intel Xeon).", "ωB97M-V single point of a molecule in the DFT code, with a search for lower electronic states (5 atoms): 121 s on 8 vCPUs (Intel Xeon).", "rev-vdW-DF2 single point, with a search for lower electronic states (158 atoms): 53 s on 16 vCPUs (Intel Xeon).", "RPBE single point, with a search for lower electronic states (158 atoms): 33 s on 16 vCPUs (Intel Xeon).", "HSE06-D3(BJ) single point, with a search for lower electronic states (158 atoms): 15 s on one H100.", "ωB97M-V single point, with a search for lower electronic states (158 atoms): 27 s on one H100.", "rev-vdW-DF2 single points on 2 structures in the DFT code, with a search for lower electronic states (163 atoms): 240 s on 16 vCPUs (Intel Xeon).", "RPBE single points on 2 structures in the DFT code, with a search for lower electronic states (163 atoms): 149 s on 16 vCPUs (Intel Xeon).", "HSE06-D3(BJ) single points on 2 structures in the DFT code, with a search for lower electronic states (163 atoms): 29 s on one H100.", "ωB97M-V single points on 2 structures in the DFT code, with a search for lower electronic states (163 atoms): 76 s on one H100.", "r²SCAN+rVV10 force constants by finite differences in the DFT code (5 atoms): 206 s on 8 vCPUs (Intel Xeon).", "r²SCAN+rVV10 force constants by finite differences in the DFT code, 3 runs (158 to 163 atoms): 359 to 1,141 s each on 16 vCPUs (AMD EPYC, Intel Xeon).", "single points of a molecule or a capped cluster in HSE06-D3(BJ), ωB97M-V, r²SCAN+rVV10, in a triple-zeta basis, in the DFT code, 4 runs (5 to 20 atoms): 8 to 14 s each on 8 vCPUs (AMD EPYC, Intel Xeon).", "CCSD(T) of a molecule or a capped cluster in a triple-zeta basis, with MP2 in a quadruple-zeta one, in the DFT code, 3 runs (15 to 20 atoms): 47 to 171 s each on 16 vCPUs (AMD EPYC, Intel Xeon).", "CCSD(T) of a molecule or a capped cluster in a triple-zeta basis, with MP2 in a quadruple-zeta one, in the DFT code (5 atoms): 19 s on 8 vCPUs (Intel Xeon)."]}